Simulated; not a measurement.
{"formula": "In6Se7", "space_group": "P2_1/m", "property": "relaxed structure and formation energy", "method": {"name": "r²SCAN+rVV10", "program": "dft", "known_error": "On compounds with a large volume per atom in our tests, it missed measured formation enthalpies by 0.06 eV per atom and volumes by 1.7% on average. Its competing phases and elements may have used any of our builds. Put on one zero, their energies agreed within 0.13 meV per atom in nine of ten, but about one magnetic run in fifty ended in another state."}, "notes": ["A learned potential took the relaxation's first steps, and DFT finished it. No distortion of lower symmetry was looked for, except any that an order of spins or orbitals brings, so the crystal may be unstable against one.", "The hull is built from a list of measured and predicted phases of these elements, in the same method. Most of those were relaxed by a learned potential and then loosely by DFT, which in a few left the potential's cell as it was.", "A label such as In1 counts that element's sites, in the structure's order.", "The formation energy is relative to fcc In and trigonal Se.", "Our list of phases has no other structure of this formula, so none was compared."], "caution": "Some of these results are doubtful; see the notes after them.", "structure": {"cell": {"a": 9.465, "b": 4.065, "c": 17.705, "beta": 100.79}, "sites": [["In", "2e", 0.0172, 0.25, 0.1048], ["In", "2e", 0.0679, 0.25, 0.6253], ["In", "2e", 0.328, 0.25, 0.967], ["In", "2e", 0.4709, 0.25, 0.7725], ["In", "2e", 0.6471, 0.25, 0.4529], ["In", "2e", 0.8187, 0.25, 0.6873], ["Se", "2e", 0.1218, 0.25, 0.8412], ["Se", "2e", 0.1637, 0.25, 0.4938], ["Se", "2e", 0.2429, 0.25, 0.2262], ["Se", "2e", 0.5307, 0.25, 0.0933], ["Se", "2e", 0.5559, 0.25, 0.5926], ["Se", "2e", 0.7539, 0.25, 0.3192], ["Se", "2e", 0.8303, 0.25, 0.9674]], "relaxed_in": "r²SCAN+rVV10", "before_relaxation": {"source": "a calculated one from the Materials Project", "space_group": "P2_1/m", "cell": {"a": 9.522, "b": 4.091, "c": 17.939, "beta": 100.79}, "sites": [["In", "2e", 0.0175, 0.25, 0.1039], ["In", "2e", 0.0691, 0.25, 0.6257], ["In", "2e", 0.3284, 0.25, 0.9669], ["In", "2e", 0.4711, 0.25, 0.7736], ["In", "2e", 0.6473, 0.25, 0.4532], ["In", "2e", 0.8184, 0.25, 0.6865], ["Se", "2e", 0.122, 0.25, 0.8437], ["Se", "2e", 0.1646, 0.25, 0.4956], ["Se", "2e", 0.2388, 0.25, 0.2272], ["Se", "2e", 0.5297, 0.25, 0.0919], ["Se", "2e", 0.5569, 0.25, 0.5915], ["Se", "2e", 0.7533, 0.25, 0.3207], ["Se", "2e", 0.8313, 0.25, 0.968]]}}, "values": {"formation_energy_eV_per_atom": -0.645, "energy_above_hull_meV_per_atom": 16, "cohesive_energy_eV_per_atom": 3.32, "band_gap_eV": 0.0, "states_at_fermi_level_per_eV_per_atom": 0.004, "unenhanced_sommerfeld_coefficient_mJ_per_K2_per_mol_of_atoms": 0.01, "density_g_per_cm3": 6.16, "volume_Å3_per_atom": 25.74, "magnetic_order": "none", "dimensions_of_bonding": 3, "is_polar": false, "nearest_neighbours_Å": {"In–Se": 2.65}, "neighbours": {"In1, In3 and In5": "6 Se at 2.66 to 2.92 Å [InSe₆ octahedron, angles 84 to 98°]", "In2": "5 Se (1 at 2.65, 2 at 2.71 and 2 at 3.41 Å) and 1 In at 2.78 Å [1 more Se at 3.76 Å]", "In4": "8 Se at 3.13 to 3.73 Å [1 more Se at 4.37 Å]", "In6": "3 Se (2 at 2.67 and 1 at 2.73 Å) and 1 In at 2.78 Å [InSe₃, with angles of 95 and 99°]", "Se1": "6 In (3 at 2.67 to 2.69 and 3 at 3.57 to 3.76 Å)", "Se2": "5 In (1 at 2.65, 2 at 2.76 and 2 at 3.41 Å)", "Se3": "5 In (2 at 2.67, 1 at 2.73 and 2 at 3.38 Å)", "Se4 and Se6": "5 In (3 at 2.66 to 2.76 and 2 at 3.13 to 3.16 Å)", "Se5": "5 In (4 at 2.73 to 2.81 and 1 at 3.43 Å)", "Se7": "5 In (1 at 2.73, 2 at 2.89 and 2 at 2.92 Å)"}, "lowest_mixture_of_other_formulas": [{"formula": "InSe", "space_group": "R3m", "share_of_atoms": 0.615, "formation_energy_eV_per_atom": -0.654, "structure_is_from": "the Materials Project"}, {"formula": "In2Se3", "space_group": "I4_1/amd", "share_of_atoms": 0.385, "formation_energy_eV_per_atom": -0.674, "structure_is_by_analogy": true}], "energy_above_that_mixture_meV_per_atom": 16}, "measured": ["Measured: band gap 0.34 eV (monoclinic, In6Te7 type, indirect).", "Measured: band gap 0.73 eV (300 K, microtransmittance).", "Measured on In6Se7 (P21): volume 25.55 Å³/atom (diffraction)."], "notes_on_the_results": {"notes": ["The states at the Fermi level are averaged over about 0.1 eV. The mesh of k-points doesn't resolve so few, so they and the Sommerfeld coefficient are only rough.", "Through its 3 to 8 Se, each In shares faces with 0 to 4 In, edges with 0 to 9 In, and corners with 4 to 13 In.", "No moments survive from a start with parallel spins.", "Any gap is under 0.05 eV, as the valence and conduction bands touch or nearly do. They are at most 0.04 eV apart.", "Its bands, in r²SCAN+rVV10, touch or overlap only slightly, and that functional can close a real gap."]}, "run_times": {"relaxation_and_ground_state": ["The learned potential PET-MAD, first guess at the structure, which DFT may not use (26 atoms): 26 s on 4 vCPUs (AMD EPYC).", "r²SCAN+rVV10 single point (26 atoms, 16 k-points, spin-polarised): 29 s on 4 vCPUs (AMD EPYC 9R45).", "r²SCAN+rVV10 relaxation (26 atoms, 30 k-points, 9 steps): 5 s on one H100 GPU.", "r²SCAN+rVV10 relaxation (26 atoms, 60 k-points, 2 steps): 22 s on 16 vCPUs (Intel Xeon).", "r²SCAN+rVV10 single point with band energies, 2 runs (26 atoms, 36 k-points): 3 s (bands at 21 k-points) and 4 s (bands at 113 k-points) on one H100 GPU.", "Together these used 9.5 vCPU-minutes and 12 s of an H100."]}}